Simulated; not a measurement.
{"title": "On α-PdCl₂(110), one Pd atom takes 2 NMe₃", "sort": "ligand addition", "process": "A model of a step in thermal atomic layer etching. Materials and reagents are varied systematically, so this pair needn't be a known or workable etch.", "surface": "α-PdCl₂(110). The reacting atom is one of the top Pd atoms, chosen for its low coordination. It starts with 4 Cl as neighbours, of which no Cl is terminal.", "notation": "Each energy is that of its equation's right side less the left, so it's negative where energy is released. What isn't in square brackets is a gas. NMe₃ is trimethylamine.", "series": [{"series": "On chlorides, heavier halides and chlorinated surfaces, a metal atom takes 2 NMe₃", "what_changes": "the surface", "here": "α-PdCl₂(110)"}, {"series": "On α-PdCl₂(110), one Pd atom takes 2 of a neutral base", "what_changes": "the ligand", "here": "NMe₃"}, {"series": "On α-PdCl₂(110), one Pd atom takes one NMe₃ after another", "what_changes": "their number", "here": 2}], "method": {"slab": "The slab was cut from the crystal, at r²SCAN+rVV10's lattice, as a stoichiometric and nonpolar one whose ending the learned potential PET-MAD chose. Both its sides were relaxed in r²SCAN+rVV10 before its lowest atoms were held. For this record DFT relaxed all but the 20 held atoms of the slab's 72 (Pd₂₄Cl₄₈), in a periodic cell of 13.30 by 13.30 Å at 61° (1.55 nm²) that is 30 Å high.", "dft": "Plane-wave PAW DFT in our DFT code, with a cutoff of 570 eV (around which the plane waves fade out), a 2×2 mesh of k-points shifted from Γ by 0.5 and 0.5 of a step, Gaussian smearing of 0.02 eV and a dipole correction. Each gas is one molecule in a box, at the same cutoff. Structures were converged on r²SCAN+rVV10's own forces, to 0.03 eV/Å unless a doubt says otherwise, by our optimiser, in which a learned potential only chooses the next point. Each energy is then a single point with a search for lower electronic states, magnetic ones included. The values in HSE06-D3(BJ), rev-vdW-DF2 and RPBE are such single points on r²SCAN+rVV10's structures, and not those methods' own minima or saddles. RPBE has no dispersion term, so can put a state that dispersion binds, as it does a large adsorbed molecule, far too high.", "search": "Each changed surface was searched with the potential PET-MAD-S 1.6, learned from r²SCAN without spin, with D3(BJ) added, in 144 to 624 relaxations from random starts, short hot dynamics, ligands placed anew and hops of anions. Only forms in which every ligand is whole and bonded to the reacting atom, and no other metal atom has moved by over 1.6 Å, were counted. Those counts include a deeper search, from new starts and with more moves of anions, for the surface with 2 NMe₃ on its Pd atom and the surface without its Pd atom and 2 Cl. The vacancy was also searched without the limit on moves. Molecules' shapes and spins were searched with the learned potential OrbMol-v2. DFT relaxed the lowest one or few of each, and its own lowest is given. A lower form may exist.", "crystal": "The bulk crystal is PdCl₂ in the space group Pnnm, relaxed in r²SCAN+rVV10, with a 6×2×6 mesh of k-points."}, "known_errors": ["This sort of step hasn't been checked against measurements on surfaces.", "A search with twice the effort and another seed led DFT to a form of one of the changed surfaces over 0.1 eV lower in 11 of 46 repeated cases (by up to 1.33 eV). Those repeats were made without any deeper search. On halides, slabs with 1.5 to 2.1 times the atoms changed 12 cases' energies by 0.076 eV on average (2.1% of their mean size), and by at most 0.22. VASP, on the same structures and where it found the same total moments, changed 26 cases' energies by 0.035 eV on average (1.3% of their mean size), and by at most 0.18. A finer k-mesh changed 24 cases' energies by 0.007 eV on average (0.2% of their mean size), and by at most 0.08.", "With two or more ligands on the atom, one search alone can miss a far lower form. ", "Molecules and crystals passed our check of the changes between like cases, against measured or tabulated enthalpies, which include the vibrations that these energies lack. r²SCAN+rVV10's mean errors, with their shares of the enthalpies' mean size, were 0.17 eV (5%) for 19 sublimations of halides, 0.10 eV (9%) for 13 gaseous dimers and adducts, 0.31 eV (33%) for 9 gas reactions that each exchange two to four F for Cl (half of it from InF₃ alone) and 0.33 eV (35%) for 4 reactions that form gaseous acetylacetonates. In the first two groups its values mostly lie above the enthalpies. On r²SCAN+rVV10's structures the four shares were 4, 8, 50 and 52% in HSE06-D3(BJ); 11, 10, 39 and 46% in rev-vdW-DF2; 43, 42, 41 and 53% in RPBE; 4, 5, 35 and 24% in ωB97M-V.", "Energies are electronic ones, extrapolated to no smearing, with no zero-point, thermal or entropy terms and no spin–orbit coupling. They hold for this slab and coverage, and the slab's size wasn't varied for this case.", "These are differences between minima. No barrier was calculated, nor any decomposition of the ligands, and each gas is the one written molecule, though some would condense or form larger ones."], "values": [{"quantity": "energy to take up the last ligand", "definition": "[the surface with 1 NMe₃ on its Pd atom] + NMe₃ → [the surface with 2 NMe₃ on its Pd atom]", "eV": {"r²SCAN+rVV10": -0.54, "HSE06-D3(BJ)": -0.42, "rev-vdW-DF2": -0.49, "RPBE": 0.34}, "agreement": "The 3 methods with dispersion agree on the sign, and span 0.12 eV, or 22% of r²SCAN+rVV10's value. RPBE, without dispersion, has the opposite sign to r²SCAN+rVV10."}, {"quantity": "energy for the atom to leave with its ligands", "definition": "[the surface with 2 NMe₃ on its Pd atom] → [the surface without its Pd atom and 2 Cl] + PdCl₂(NMe₃)₂", "eV": {"r²SCAN+rVV10": 2.58, "HSE06-D3(BJ)": 2.84, "rev-vdW-DF2": 2.15, "RPBE": -0.22}, "agreement": "The 3 methods with dispersion agree on the sign, and span 0.69 eV, or 27% of r²SCAN+rVV10's value. RPBE, without dispersion, has the opposite sign to r²SCAN+rVV10."}, {"quantity": "energy for the atom to leave as its plain halide", "definition": "[the starting surface] → [the surface without its Pd atom and 2 Cl] + PdCl₂", "eV": {"r²SCAN+rVV10": 5.25, "HSE06-D3(BJ)": 5.58, "rev-vdW-DF2": 4.62, "RPBE": 2.37}, "agreement": "The 3 methods with dispersion agree on the sign, and span 0.96 eV, or 18% of r²SCAN+rVV10's value. RPBE, without dispersion, has the same sign as r²SCAN+rVV10."}, {"quantity": "energy of the whole removal from this site", "definition": "[the starting surface] + 2 NMe₃ → [the surface without its Pd atom and 2 Cl] + PdCl₂(NMe₃)₂", "eV": {"r²SCAN+rVV10": 1.54, "HSE06-D3(BJ)": 2.07, "rev-vdW-DF2": 1.2, "RPBE": 0.18}, "agreement": "The 3 methods with dispersion agree on the sign, and span 0.87 eV, or 56% of r²SCAN+rVV10's value. RPBE, without dispersion, has the same sign as r²SCAN+rVV10."}, {"quantity": "energy of the vacancy's healing", "definition": "[the surface without its Pd atom and 2 Cl] → [the surface without its Pd atom and 2 Cl, with its other metal atoms free to change sites]", "eV": {"r²SCAN+rVV10": -1.26, "HSE06-D3(BJ)": -1.17, "rev-vdW-DF2": -1.23, "RPBE": -1.37}, "agreement": "The 3 methods with dispersion agree on the sign, and span 0.09 eV, or 7% of r²SCAN+rVV10's value. RPBE, without dispersion, has the same sign as r²SCAN+rVV10."}, {"quantity": "energy of the whole removal from the bulk crystal", "definition": "[one Pd atom's share of the bulk crystal] + 2 NMe₃ → PdCl₂(NMe₃)₂", "eV": {"r²SCAN+rVV10": -0.75, "HSE06-D3(BJ)": -0.47, "rev-vdW-DF2": -0.73, "RPBE": -0.72}, "agreement": "The 3 methods with dispersion agree on the sign, and span 0.28 eV, or 37% of r²SCAN+rVV10's value. RPBE, without dispersion, has the same sign as r²SCAN+rVV10."}], "notes": ["In the search for the surface with 1 NMe₃ on its Pd atom, the learned potential met a form 0.32 eV below its own lowest, in which a ligand was no longer bonded to the reacting atom, and which DFT didn't calculate. That form was passed over, so the state may be metastable.", "In the search for the surface with 2 NMe₃ on its Pd atom, the learned potential met a form 0.60 eV below its own lowest, in which the surface rebuilt itself, and which DFT didn't calculate. That form was passed over, so the state may be metastable.", "With 2 NMe₃, 1 of the surface's own Cl has gone to a new site, and that state's energy includes this, on which the methods can differ much.", "For PdCl₂, a form whose total moment is 2 μB smaller lies only 0.21 eV higher in r²SCAN+rVV10. The other methods didn't calculate it.", "The energies of leaving and removal are to the vacancy at the atom's own site. Adding the energy of healing gives them once its neighbours have moved."], "states": {"about": "All of these are r²SCAN+rVV10's, unless a key names another method. An atom's number is its place in the cell, and a bonded neighbour is any atom within about 1.3 times the sum of the covalent radii. Atoms' moments are Hirshfeld's. A slab's gap and edges are those of the whole thin slab at its k-points, surface states and underside included, so they aren't the material's own. Those points omit Γ, so they can overstate even the slab's gap, and serve only to compare states. Where a molecule has no bound empty level, its LUMO is a state of its box. The dipole is the whole cell's, and is positive where its positive end is on top. Numbers differ from state to state. Positions are those of the reacting atom, its ligands and their bonded neighbours, or of the atoms around a vacancy, with the vacuum along +z.", "each": [{"state": "the starting surface", "formula": "Pd₂₄Cl₄₈", "bonded_neighbours_Å": {"Pd15": "Cl58 2.31, Cl59 2.31, Cl60 2.31, Cl69 2.31"}, "bonds_that_tie_it_to_the_surface_Å": {"Pd15": [2.31, 2.31, 2.31, 2.31]}, "bader_charges_e": {"Pd15": 0.69}, "gap_eV": {"r²SCAN+rVV10": 1.17, "HSE06-D3(BJ)": 2.55}, "band_edges_from_the_vacuum_eV": {"r²SCAN+rVV10": {"highest_filled": -6.67, "lowest_empty": -5.5}, "HSE06-D3(BJ)": {"highest_filled": -7.51, "lowest_empty": -4.96}}, "dipole_e_Å": 0.0, "positions_Å": "Pd15 13.48 4.01 14.07; Cl58 12.97 1.76 14.23; Cl59 11.26 4.66 14.22; Cl60 13.98 6.27 14.00; Cl69 15.70 3.36 14.00"}, {"state": "the surface with 1 NMe₃ on its Pd atom", "formula": "Pd₂₄C₃H₉NCl₄₈", "other_starts_relaxed_by_dft_lie_higher_by_eV": [0.07, 0.72], "bonded_neighbours_Å": {"Pd15": "N73 2.13, Cl58 2.34, Cl69 2.35, Cl59 2.35"}, "bonds_that_tie_it_to_the_surface_Å": {"Pd15": [2.34, 2.35, 2.35]}, "ligands'_bonds_to_metal_atoms_Å": ["NMe₃: N73–Pd15 2.13"], "rise_from_its_starting_place_Å": 1.14, "bader_charges_e": {"Pd15": 0.71, "N73": -0.98, "sum over the ligands": 0.29}, "gap_eV": {"r²SCAN+rVV10": 0.97, "HSE06-D3(BJ)": 2.3}, "dipole_e_Å": 0.93}, {"state": "the surface with 2 NMe₃ on its Pd atom", "formula": "Pd₂₄C₆H₁₈N₂Cl₄₈", "other_starts_relaxed_by_dft_lie_higher_by_eV": [0.08, 0.08, 0.14], "bonded_neighbours_Å": {"Pd15": "N73 2.18, N86 2.19, Cl58 2.34, Cl60 2.35"}, "bonds_that_tie_it_to_the_surface_Å": {"Pd15": [2.34, 2.35]}, "ligands'_bonds_to_metal_atoms_Å": ["NMe₃: N73–Pd15 2.18", "NMe₃: N86–Pd15 2.19"], "rise_from_its_starting_place_Å": 1.55, "bader_charges_e": {"Pd15": 0.72, "N73": -0.99, "N86": -0.98, "sum over the ligands": 0.49}, "gap_eV": {"r²SCAN+rVV10": 0.9, "HSE06-D3(BJ)": 2.27}, "band_edges_from_the_vacuum_eV": {"r²SCAN+rVV10": {"highest_filled": -4.85, "lowest_empty": -3.94}, "HSE06-D3(BJ)": {"highest_filled": -5.67, "lowest_empty": -3.4}}, "dipole_e_Å": 1.38, "positions_Å": "Pd15 13.88 4.24 15.62; Cl58 14.04 2.59 13.98; Cl60 13.80 5.79 13.86; N73 13.22 2.73 17.05; C74 12.24 3.39 17.93; C75 14.30 2.09 17.84; C76 12.48 1.65 16.35; H77 11.79 2.65 18.60; H78 11.46 3.83 17.31; H79 12.71 4.16 18.53; H80 13.86 1.33 18.50; H81 14.83 2.82 18.44; H82 15.00 1.62 17.15; H83 11.95 1.06 17.11; H84 13.17 1.01 15.82; H85 11.76 2.08 15.66; N86 14.41 5.88 16.98; C87 13.27 6.73 17.36; C88 15.42 6.72 16.28; C89 15.10 5.37 18.18; H90 13.62 7.57 17.97; H91 12.79 7.12 16.46; H92 12.54 6.15 17.93; H93 15.86 7.42 17.00; H94 16.19 6.08 15.86; H95 14.94 7.29 15.48; H96 15.50 6.21 18.75; H97 15.92 4.73 17.87; H98 14.41 4.82 18.81"}, {"state": "NMe₃", "formula": "C₃H₉N", "bader_charges_e": {"N1": -1.03}}, {"state": "the surface without its Pd atom and 2 Cl", "formula": "Pd₂₃Cl₄₆", "other_starts_relaxed_by_dft_lie_higher_by_eV": [0.06, 0.14, 0.23, 0.41], "bonded_neighbours_Å": {"Cl57": "Pd16 2.24", "Cl66": "Pd21 2.24", "Pd16": "Cl57 2.24, Cl60 2.31, Cl59 2.38, Cl41 2.42", "Pd21": "Cl66 2.24, Cl65 2.31, Cl62 2.38, Cl40 2.42"}, "gap_eV": {"r²SCAN+rVV10": 0.56, "HSE06-D3(BJ)": 1.68}, "dipole_e_Å": -0.51, "positions_Å": "Pd16 12.09 7.14 13.87; Pd21 15.55 1.28 13.87; Cl57 14.22 6.67 14.40; Cl66 16.16 3.37 14.40"}, {"state": "PdCl₂(NMe₃)₂", "formula": "PdC₆H₁₈N₂Cl₂", "other_starts_relaxed_by_dft_lie_higher_by_eV": [1.16], "bonded_neighbours_Å": {"Pd1": "N4 2.13, N17 2.13, Cl3 2.32, Cl2 2.32"}, "bader_charges_e": {"Pd1": 0.67, "Cl2": -0.58, "Cl3": -0.58, "N4": -0.97, "N17": -0.97}, "homo_lumo_gap_eV": {"r²SCAN+rVV10": 2.44, "HSE06-D3(BJ)": 3.83}, "positions_Å": "Pd1 9.01 9.00 10.01; Cl2 10.61 10.68 10.05; Cl3 7.44 7.30 9.95; N4 9.61 8.30 11.93; C5 10.08 6.90 11.78; C6 8.44 8.35 12.83; C7 10.70 9.06 12.58; H8 9.28 6.29 11.36; H9 10.37 6.51 12.76; H10 10.93 6.88 11.11; H11 8.11 9.38 12.92; H12 7.64 7.74 12.41; H13 8.73 7.97 13.82; H14 10.91 8.60 13.55; H15 10.40 10.09 12.71; H16 11.59 9.03 11.96; N17 8.41 9.71 8.09; C18 7.99 11.12 8.23; C19 7.28 8.98 7.46; C20 9.57 9.62 7.18; H21 7.14 11.17 8.91; H22 7.69 11.51 7.25; H23 8.81 11.71 8.63; H24 7.07 9.44 6.49; H25 6.41 9.02 8.10; H26 7.55 7.93 7.33; H27 9.28 10.00 6.19; H28 9.86 8.57 7.09; H29 10.39 10.19 7.58"}, {"state": "PdCl₂", "formula": "PdCl₂", "other_starts_relaxed_by_dft_lie_higher_by_eV": [0.21], "bonded_neighbours_Å": {"Pd1": "Cl2 2.18, Cl3 2.18"}, "bader_charges_e": {"Pd1": 0.68, "Cl3": -0.34}, "moments_muB": {"molecule": 2.0, "Pd1": 1.11, "Cl2": 0.44, "Cl3": 0.44}}, {"state": "the surface without its Pd atom and 2 Cl, with its other metal atoms free to change sites", "formula": "Pd₂₃Cl₄₆", "other_starts_relaxed_by_dft_lie_higher_by_eV": [0.2], "bonded_neighbours_Å": {"Pd7": "Cl54 2.34, Cl42 2.34, Cl66 2.35, Cl57 2.35", "Cl66": "Pd21 2.31, Pd7 2.35", "Cl57": "Pd16 2.31, Pd7 2.35", "Pd21": "Cl66 2.31, Cl40 2.32, Cl62 2.32, Cl65 2.35", "Pd16": "Cl57 2.31, Cl41 2.32, Cl59 2.32, Cl60 2.35"}, "gap_eV": {"r²SCAN+rVV10": 1.15, "HSE06-D3(BJ)": 2.52}, "dipole_e_Å": -0.06}]}, "run_times": ["r²SCAN+rVV10 relaxation in our DFT code, with the learned potential PET-MAD choosing the steps, 15 runs (69 to 98 atoms): 73 to 422 s each on 16 vCPUs (AMD EPYC, Intel Xeon).", "r²SCAN+rVV10 single point in our DFT code, with a search for lower electronic states, 15 runs (69 to 98 atoms): 281 to 1,289 s each on 16 vCPUs (AMD EPYC, Intel Xeon).", "search for low forms with the learned potential PET-MAD and D3(BJ), 7 runs (69 to 98 atoms): 816 to 2,567 s each on 16 vCPUs (AMD EPYC, Intel Xeon).", "search for low forms with the learned potential PET-MAD and D3(BJ) (72 atoms): 935 s on 32 vCPUs (AMD EPYC).", "rev-vdW-DF2 single point in our DFT code, with a search for lower electronic states, 5 runs (69 to 98 atoms): 170 to 420 s each on 16 vCPUs (AMD EPYC, Intel Xeon).", "RPBE single point in our DFT code, with a search for lower electronic states, 5 runs (69 to 98 atoms): 154 to 776 s each on 16 vCPUs (AMD EPYC, Intel Xeon).", "HSE06-D3(BJ) single point in our DFT code, with a search for lower electronic states, 2 runs (69 to 72 atoms): 30 to 31 s each on one H200.", "HSE06-D3(BJ) single point in our DFT code, with a search for lower electronic states, 3 runs (69 to 98 atoms): 41 to 82 s each on one H100.", "search for a molecule's low forms with the learned potential OrbMol-v2, 3 runs (3 to 29 atoms): 14 to 138 s each on 8 vCPUs (AMD EPYC, Intel Xeon).", "r²SCAN+rVV10 relaxation of a molecule in our DFT code, with the learned potential OrbMol-v2 choosing the steps, 5 runs (3 to 29 atoms): 16 to 247 s each on 16 vCPUs (AMD EPYC, Intel Xeon).", "r²SCAN+rVV10 single point of a molecule in our DFT code, with a search for lower electronic states, 3 runs (3 to 13 atoms): 40 to 174 s each on 8 vCPUs (AMD EPYC).", "rev-vdW-DF2 single point of a molecule in our DFT code, with a search for lower electronic states, 2 runs (3 to 13 atoms): 22 to 48 s each on 8 vCPUs (AMD EPYC).", "RPBE single point of a molecule in our DFT code, with a search for lower electronic states, 2 runs (3 to 13 atoms): 11 to 41 s each on 8 vCPUs (AMD EPYC).", "HSE06-D3(BJ) single point of a molecule in our DFT code, with a search for lower electronic states (13 atoms): 30 s on 8 vCPUs (AMD EPYC).", "ωB97M-V single point of a molecule in our DFT code, with a search for lower electronic states (13 atoms): 89 s on 8 vCPUs (AMD EPYC).", "r²SCAN+rVV10 single point of a molecule in our DFT code, with a search for lower electronic states, 2 runs (29 atoms): 204 to 228 s each on 16 vCPUs (Intel Xeon).", "rev-vdW-DF2 single point of a molecule in our DFT code, with a search for lower electronic states (29 atoms): 46 s on 16 vCPUs (Intel Xeon).", "RPBE single point of a molecule in our DFT code, with a search for lower electronic states (29 atoms): 49 s on 16 vCPUs (Intel Xeon).", "HSE06-D3(BJ) single point of a molecule in our DFT code, with a search for lower electronic states (29 atoms): 15 s on one H100.", "ωB97M-V single point of a molecule in our DFT code, with a search for lower electronic states (29 atoms): 27 s on one H100.", "HSE06-D3(BJ) single point of a molecule in our DFT code, with a search for lower electronic states (3 atoms): 18 s on one H200.", "ωB97M-V single point of a molecule in our DFT code, with a search for lower electronic states (3 atoms): 37 s on one H200.", "r²SCAN+rVV10 single point of the bulk crystal in our DFT code, with a search for lower electronic states (6 atoms): 10 s on 16 vCPUs (AMD EPYC).", "rev-vdW-DF2 single point of the bulk crystal in our DFT code, with a search for lower electronic states (6 atoms): 7 s on 16 vCPUs (AMD EPYC).", "RPBE single point of the bulk crystal in our DFT code, with a search for lower electronic states (6 atoms): 5 s on 16 vCPUs (AMD EPYC).", "HSE06-D3(BJ) single point of the bulk crystal in our DFT code, with a search for lower electronic states (6 atoms): 12 s on one H200."]}